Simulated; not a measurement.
{"formula": "CaGe2VO7", "space_group": "C2", "property": "surface energy and band edges", "of": {"face": "(0 0 1)", "terminations": ["half a plane of O, with O at 0.11 Å and Ge at 0.90 Å beneath it as cut", "half a plane of O, with O at 0.15 Å and CaV at 1.09 Å beneath it as cut"]}, "method": {"name": "r²SCAN+U (U = 1 eV on V) on a slab", "program": "dft"}, "notes": ["The cut leaves half of one plane on each side, and a face that ends in a whole plane can have very different values.", "The slab's two sides differ, so its energy and stress are their means, and any pair of numbers is in the order of the terminations.", "With a U, the d or f electrons at a face may have several states, and no other was sought.", "The slab is bare and stoichiometric. A learned potential (PET-OMat) chose its cut.", "The remaining notes are on the crystal's structure and ground state.", "r²SCAN+U can choose the wrong magnetic order, or give one to a crystal that really has none.", "A U can give moments to a compound with one d electron that really has none, as it does the metal SrVO₃, and VO₂, whose ions really pair."], "caution": "Some of these results are doubtful; see the notes after them.", "structure": {"cell": {"a": 6.785, "b": 8.43, "c": 4.732, "beta": 99.27}, "sites": [["Ca", "2a", 0, 0, 0], ["Ge", "4c", 0.2238, 0.274, 0.4265], ["V", "2a", 0, 0.5997, 0], ["O", "2b", 0, 0.1833, 0.5], ["O", "4c", 0.1105, 0.7839, 0.257], ["O", "4c", 0.177, 0.4488, 0.2334], ["O", "4c", 0.2104, 0.6221, 0.7995]], "relaxed_in": "r²SCAN+U (U = 1 eV on V)", "starting_structure": "a calculated one from the Alexandria database", "slab": {"atoms": 110, "thickness_A": 23.3, "surface_cell": {"a": 5.41, "b": 10.82, "gamma": 77.7}}}, "values": {"mean_surface_energy_J_per_m2": null, "ionisation_energy_eV": null, "electron_affinity_eV": null}, "ground_state": {"method": "r²SCAN+U", "program": "dft", "energy_above_hull_meV_per_atom": 63, "magnetic_order": "ferromagnetic"}, "notes_on_the_results": {"notes": ["As cut, the slab has an electric field inside, from a polar cut or from charge that passes between its sides, and it wasn't relaxed. Another termination of this face needn't have one. Such a field tilts a slab's levels, and makes its energy depend on its thickness. So its figures are unreliable, and none is given as a value.", "The cut breaks 8.7 Ca–O (2.25 to 2.83 Å), 5.2 Ge–O (1.74 to 1.77 Å) and 5.2 V–O (1.96 to 2.04 Å) bonds per nm², for the two new faces together."], "on_the_method": {"known_error": "None applies, since it gives no value."}}, "run_times": {"this_property": ["The learned potential PET-OMat, first guess at the structure, which DFT may not use (11 atoms): 10 s on 4 vCPUs (AMD EPYC).", "The learned potential PET-OMat, screening and relaxations of candidate slabs, 5 runs (at most 96 atoms): from 1.8 min (1 face) to 12 min (13 faces) on 16 vCPUs, summing to 21 min.", "r²SCAN+U single point, 29 runs (spin-polarised): from 16 s (22 atoms, 45 k-points) to 35 min (110 atoms, 50 k-points, cell with vacuum) on 16 vCPUs, summing to 2.5 h.", "r²SCAN+U single point, 4 runs (11 atoms, spin-polarised): from 21 s (90 k-points) to 41 s (96 k-points) on 4 vCPUs, summing to 1.9 min.", "r²SCAN+U single point (55 atoms, 80 k-points, spin-polarised, cell with vacuum): 25 min on 32 vCPUs (Intel Xeon).", "r²SCAN+U relaxation in a fixed cell, 7 runs (spin-polarised): from 21 s (22 atoms, 45 k-points, 6 steps) to 6.0 min (44 atoms, 30 k-points, cell with vacuum, 6 steps) on 16 vCPUs, summing to 14 min.", "r²SCAN+U single point with band energies (55 atoms, 16 k-points, bands at 38 k-points, spin-polarised, cell with vacuum): 2.3 min on 16 vCPUs (AMD EPYC).", "r²SCAN+U single point with band energies (11 atoms, 54 k-points, bands at 1 k-point, spin-polarised): 15 s on 4 vCPUs (AMD EPYC).", "HSE06 single point with band energies (11 atoms, 54 k-points, bands at 6 k-points, spin-polarised): 32 s on 16 vCPUs (AMD EPYC).", "HSE06 single point (33 atoms, 9 k-points, spin-polarised, cell with vacuum): 9.7 min on 16 vCPUs (AMD EPYC).", "Together these used 67 vCPU-hours.", "These runs were for 8 cuts of its faces together."]}}